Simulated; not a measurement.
{"formula": "C", "space_group": "Fd-3m", "property": "the optical frequencies, with the atoms that move in each", "method": {"name": "lattice dynamics at Γ, starting from the crystal as relaxed in optB88-vdW", "program": "VASP 6.6.1", "run_in": "optB88-vdW", "as_run": ["VASP calculated the vibrations at Γ from displacements in optB88-vdW, for the relaxed crystal."], "in_general": "The harmonic frequencies at the zone centre of the primitive cell are calculated in the ground state's own method and magnetic order, for a metal or an insulator. They leave out the longitudinal shift, anharmonicity and the rest of the zone, so they can't show that a crystal is stable. Against 15 or more crystals' measurements, r²SCAN's and HSE06's highest frequency was typically 2 or 3% off, more if soft. Our DFT code gives the force constants, or VASP the forces on displaced atoms, from which our own scripts take them. The scripts impose the crystal's symmetry and the acoustic sum rule, and find the modes."}, "notes": ["VASP calculated the vibrations at Γ from displacements in optB88-vdW, for the relaxed crystal."], "values": {"lowest_optical_vibration_at_Γ_in_cm⁻¹": 1288, "highest_vibration_at_Γ_without_the_longitudinal_shift_in_cm⁻¹": 1288}, "structure": {"origin_choice": 2, "cell": {"a": 3.573}, "sites": [["C", "8a", 0.125, 0.125, 0.125]], "relaxed_in": "optB88-vdW", "starting_structure": "a measured one from the Crystallography Open Database"}, "notes_on_the_results": {"notes": ["Optical vibrations at Γ in cm⁻¹: 1288 (×3).", "The root mean square of all the frequencies at Γ, with the three acoustic ones as zero, is 911 cm⁻¹."]}, "run_times": {"this_calculation": ["VASP, optB88-vdW forces in one displaced cell for Γ phonons (2 atoms, 9×9×9 k-mesh): 12 s on 16 vCPUs (Intel Xeon)."]}}